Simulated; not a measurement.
{"formula": "SrF2", "space_group": "Fm-3m", "property": "the optical frequencies, with the atoms that move in each", "method": {"name": "lattice dynamics at Γ, starting from the crystal as relaxed in HSE06", "program": "our DFT code", "run_in": "HSE06", "as_run": ["Our DFT code calculated the vibrations at Γ by perturbation theory in HSE06, for the relaxed crystal."], "in_general": "The harmonic frequencies at the zone centre of the primitive cell are calculated in the ground state's own method and magnetic order, for a metal or an insulator. They leave out the longitudinal shift, anharmonicity and the rest of the zone, so they can't show that a crystal is stable. Against 15 or more crystals' measurements, r²SCAN's and HSE06's highest frequency was typically 2 or 3% off, more if soft. Our DFT code gives the force constants, or VASP the forces on displaced atoms, from which our own scripts take them. The scripts impose the crystal's symmetry and the acoustic sum rule, and find the modes."}, "notes": ["Our DFT code calculated the vibrations at Γ by perturbation theory in HSE06, for the relaxed crystal."], "structure": {"cell": {"a": 5.811}, "sites": [["Sr", "4a", 0, 0, 0], ["F", "8c", 0.25, 0.25, 0.25]], "relaxed_in": "HSE06", "starting_structure": "a measured one from the Crystallography Open Database"}, "values": {"lowest_optical_vibration_at_Γ_in_cm⁻¹": 206, "highest_vibration_at_Γ_without_the_longitudinal_shift_in_cm⁻¹": 280}, "notes_on_the_results": {"notes": ["Optical vibrations at Γ in cm⁻¹, each with the element that has the largest share of its kinetic energy: 206 (×3, 70% F), 280 (×3, 100% F). In a polar crystal these are the transverse frequencies.", "Each element's frequency in cm⁻¹, if one of its atoms moved in every primitive cell, all in step, with the other atoms held, as a root mean square over sites and directions: Sr 113 and F 232. The root mean square of all the frequencies at Γ, with the three acoustic ones as zero, is 201 cm⁻¹."]}, "run_times": {"this_calculation": ["Our DFT code, HSE06 DFPT Γ-point phonons with their ground state (3 atoms, 6×6×6 k-mesh): 19 s on 16 vCPUs (Intel Xeon)."]}}